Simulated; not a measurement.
{"formula": "YI2F", "space_group": "Immm", "property": "spin–orbit splittings at the band edges", "method": {"name": "r²SCAN with spin–orbit coupling", "program": "dft", "known_error": "In our tests on 11 semiconductors with no atom heavier than tellurium, r²SCAN's split-off energies were typically 5% under the measured ones (in Carrier and Wei, arXiv:cond-mat/0403409), while its gaps are usually too narrow, and its spin splittings have had only one test against measurement (Sakano et al., arXiv:1205.3005)."}, "notes": ["The bands, and so the gap, were made self-consistent with spin–orbit coupling, with no atom moved.", "The crystal has an inversion, which with time reversal keeps every level twofold, so no band's spins are split.", "Coordinates of k are in the reciprocal axes of the conventional cell.", "The remaining notes are on the crystal's structure and ground state.", "The gap of a halide in r²SCAN+rVV10 is typically 25 to 35% too narrow, by our tests.", "With spin–orbit coupling a gap in r²SCAN+rVV10 is usually too narrow, so it needn't be nearer the real one than the gap without."], "structure": {"cell": {"a": 4.318, "b": 4.319, "c": 14.493}, "sites": [["Y", "2a", 0, 0, 0], ["I", "4j", 0.5, 0, 0.1472], ["F", "2d", 0.5, 0, 0.5]], "relaxed_in": "r²SCAN+rVV10", "starting_structure": "a calculated one from the Alexandria database"}, "values": {"r²SCAN_gap_without_the_coupling_eV": 2.75, "r²SCAN_gap_with_the_coupling_eV": 2.64, "valence_top_at": "Γ", "conduction_bottom_at": "zone-boundary point k = (0, 0, 1)", "valence_spin_splitting_meV": 0, "valence_spin_splitting_coefficient_α_eV_Å": 0, "conduction_spin_splitting_meV": 0, "conduction_spin_splitting_coefficient_α_eV_Å": 0}, "ground_state": {"method": "r²SCAN+rVV10", "program": "dft", "energy_above_hull_meV_per_atom": 46, "magnetic_order": "none"}, "notes_on_the_results": {"notes": ["Without the coupling, neither edge is a threefold level that lies clear of the other bands, so no split-off energy is given."]}, "run_times": {"this_property": ["r²SCAN single point, 2 runs (4 atoms): 5 s (64 k-points) and 9 s (288 k-points) on 4 vCPUs (Intel Xeon).", "r²SCAN single point with band energies, 2 runs (4 atoms, 64 k-points): 4 s (bands at 17 k-points) and 9 s (bands at 94 k-points) on 4 vCPUs.", "r²SCAN+SOC single point with band energies (4 atoms, 64 k-points, with a search for the band edges over many further k-points): 10 s on 16 vCPUs (Intel Xeon).", "Together these used 4.5 vCPU-minutes."]}}